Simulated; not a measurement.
{"formula": "Rb3Y3NpO8", "space_group": "R-3m", "property": "refractive index and optical absorption", "method": {"name": "r²SCAN by independent particles, moved to HSE06's gap, without excitons, local fields, phonons or spin–orbit coupling", "program": "dft", "known_error": "We have no test on magnets, and in our tests on 54 other crystals with direct gaps over 1.2 eV, it missed the refractive index measured below the gap by 3% on average."}, "notes": ["Spin–orbit coupling, which is left out, splits a partly filled f shell, and may change the gap and this spectrum markedly.", "The onsets share the error of HSE06's gap. We have no test on such magnets, and in our tests on four magnetic dioxides of actinides HSE06 missed the measured gap by 0.3 eV on average.", "Coordinates of k are in the reciprocal axes of the conventional cell.", "The remaining notes are on the crystal's structure and ground state.", "A partly filled 5f shell has several states in r²SCAN, and a calculation can end in one that is up to 0.1 eV per atom above the lowest, with another gap and another ranking of the magnetic orders.", "The ground state's moments on neptunium are the spins alone, without the orbital moments that spin–orbit coupling brings. The real moments on neptunium, and their order, may be quite different, or they may vanish.", "r²SCAN puts the filled 5f levels of neptunium too high and the empty ones too low, so the real gap may be much wider than r²SCAN's, as it was by 1.5 to 2 eV in our tests of three dioxides.", "With spin–orbit coupling a gap in r²SCAN is usually too narrow, so it needn't be nearer the real one than the gap without.", "r²SCAN can choose the wrong magnetic order, or give one to a crystal that really has none."], "caution": "Some of these results are doubtful; see the notes after them.", "values": {"refractive_index_at_long_wavelengths": 1.78, "electronic_permittivity": 3.16, "refractive_index_at_589_nm": 1.8, "refractive_index_at_589_nm_by_polarisation": {"across c": 1.84, "along c": 1.74}, "birefringence_at_long_wavelengths": 0.092, "birefringence_at_589_nm": 0.099, "abbe_number": 39, "onset_of_direct_absorption_at_1_per_μm_eV": 3.59, "onset_above_band_gap_eV": 0.35, "onset_of_direct_absorption_at_10_per_μm_eV": 6.22, "direct_absorption_at_589_nm_per_μm": 0, "efficiency_of_an_ideal_solar_cell_0.5_μm_thick_by_direct_absorption_percent": 1.3}, "structure": {"cell": {"a": 6.963, "c": 19.771}, "sites": [["Rb", "9d", 0.5, 0, 0.5], ["Y", "9e", 0.5, 0, 0], ["Np", "3a", 0, 0, 0], ["O", "6c", 0, 0, 0.2766], ["O", "18h", 0.1626, 0.8374, 0.0557]], "relaxed_in": "r²SCAN", "starting_structure": "a calculated one from the Alexandria database"}, "ground_state": {"method": "r²SCAN", "program": "dft", "energy_above_hull_meV_per_atom": 37, "magnetic_order": "ferromagnetic", "kind_of_order_is_decided_in_this_method": false}, "notes_on_the_results": {"notes": ["Every transition is moved up by 1.83 eV, which makes the least direct gap 3.24 eV, as in HSE06. That is also its band gap.", "The transition across r²SCAN's least direct gap, at a point near k = (0.33, 0.22, 0.11), is forbidden or nearly so: its Kane energy 2|p|²/m is under 0.01 eV. No transition at that point up to 3.0 eV higher has a mean Kane energy of 1 eV.", "Direct absorption that is under 1 per μm, but can still matter in a thick piece, begins at the least direct gap of 3.24 eV.", "Some polarisation reaches 1 per μm at 3.43 eV, and at 3.96 eV all of them do, a spread of 0.53 eV. By axis, it is first reached at 3.43 eV across c and 3.96 eV along c. In between, the strongest absorption falls back to 1.0 per μm, at 3.51 eV.", "Up to 10 eV, the mean ε₂, smoothed by 0.1 eV, has peaks of 0.33 at 5.0 eV and 3.2 at 8.9 eV.", "The shift exceeds the gap that it corrects, so the strength of the absorption near the edge is uncertain. Where that absorption is strong, the index is uncertain too, even at long wavelengths. In a magnet one shift for all transitions is crude, and those within an ion's own shell, which colour many such crystals, are missing. With Np, spin–orbit coupling could lower the edge by anything from almost nothing to about 1.2 eV, and no value from this spectrum is corrected for that. If p, d or f levels of Np form a band edge, spin–orbit coupling mixes them, which can brighten a weak or forbidden transition, though not one that parity forbids, and can shrink the spread between polarisations. r²SCAN misplaces the f levels of Np, so the transitions from or to them are unreliable.", "The remaining notes are on the crystal's structure and ground state.", "The magnetic order is undecided, since the lowest states are too close to rank with confidence."]}, "run_times": {"this_property": ["HSE06 single point with band energies, 2 runs (15 atoms, 3×3×3 k-mesh, bands at 5 k-points, spin-polarised): 93 s to 3.0 min each on 16 vCPUs.", "PBEsol+U single point, 2 runs (15 atoms, 16 k-points, spin-polarised): 14 to 15 s each on 4 vCPUs (Intel Xeon).", "PBEsol+U search for the lowest filling of the orbitals (15 atoms, 16 k-points, spin-polarised, light settings): 2.0 min on 4 vCPUs (Intel Xeon).", "r²SCAN single point with independent-particle optics, 2 runs (15 atoms, 200 k-points, spin-polarised): 41 s (1 k-point for the optics, 48 empty bands) and 9.4 min (82 empty bands, k·p interpolation between the k-points) on 16 vCPUs (Intel Xeon).", "Together these used 4.1 vCPU-hours."]}}